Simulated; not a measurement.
{"formula": "Li3Ce2AgS6", "space_group": "C2/m", "property": "relaxed structure and formation energy", "method": {"name": "r²SCAN", "program": "dft", "known_error": "On compounds other than oxides and halides in our tests, it missed measured formation enthalpies by 0.06 eV per atom and volumes by 1.6% on average. Its competing phases and elements may have used any of our builds. Put on one zero, their energies agreed within 0.13 meV per atom in nine of ten, but about one magnetic run in fifty ended in another state."}, "notes": ["A learned potential took the relaxation's first steps, and DFT finished it. No distortion of lower symmetry was looked for, except any that an order of spins or orbitals brings, so the crystal may be unstable against one.", "The hull is built from a list of measured and predicted phases of these elements, in the same method. Most of those were relaxed by a learned potential and then loosely by DFT, which in a few left the potential's cell as it was.", "In our tests the cohesive energies of 22 transition metals missed by 0.4 eV per atom on average, and a compound carries its elements' errors in proportion.", "A label such as Li1 counts that element's sites, in the structure's order.", "The formation energy is relative to bcc Li, fcc Ag, fcc Ce and orthorhombic S₈.", "Our list of phases has no other structure of this formula, so none was compared.", "r²SCAN leaves the 4f electron of trivalent Ce at the Fermi level, which can make an insulator a metal. A partly filled 4f shell has several states in r²SCAN, and a calculation can end in one that is up to 0.1 eV per atom above the lowest.", "r²SCAN puts Cu's and Ag's filled d levels too high, so such a compound's gap is typically 0.6 to 1.1 eV too narrow, and can close."], "caution": "Some of these results are doubtful; see the notes after them.", "structure": {"cell": {"a": 16.544, "b": 3.998, "c": 7.593, "beta": 104.33}, "sites": [["Li", "2a", 0, 0, 0], ["Li", "4i", 0.3377, 0, 0.678], ["Ag", "2c", 0, 0, 0.5], ["Ce", "4i", 0.3461, 0, 0.1936], ["S", "4i", 0.1687, 0, 0.0693], ["S", "4i", 0.1708, 0, 0.5767], ["S", "4i", 0.4943, 0, 0.7541]], "relaxed_in": "r²SCAN", "before_relaxation": {"source": "a calculated one from the Alexandria database", "space_group": "C2/m", "cell": {"a": 16.579, "b": 4.001, "c": 7.572, "beta": 104.37}, "sites": [["Li", "2a", 0, 0, 0], ["Li", "4i", 0.337, 0, 0.6798], ["Ag", "2c", 0, 0, 0.5], ["Ce", "4i", 0.3459, 0, 0.1943], ["S", "4i", 0.169, 0, 0.0697], ["S", "4i", 0.1707, 0, 0.5745], ["S", "4i", 0.4941, 0, 0.7554]]}}, "values": {"formation_energy_eV_per_atom": -1.579, "energy_above_hull_meV_per_atom": 37, "cohesive_energy_eV_per_atom": 4.35, "band_gap_eV": 0.36, "gap_is_direct": true, "least_direct_gap_eV": 0.36, "density_g_per_cm3": 4.1, "volume_Å3_per_atom": 20.28, "magnetic_order": "none", "dimensions_of_bonding": 3, "is_polar": false, "nearest_neighbours_Å": {"Li–S": 2.51, "Ce–S": 2.57, "Ag–S": 2.74}, "neighbours": {"Li1 and Li2": "6 S at 2.51 to 2.79 Å [LiS₆ octahedron, uneven bonds, angles 85 to 95°]", "Ag": "6 S (2 at 2.74 and 4 at 2.80 Å) [AgS₆ octahedron, angles 86 to 94°]", "Ce": "6 S at 2.57 to 2.85 Å [CeS₆ octahedron, uneven bonds, angles 82 to 100°]", "S1": "3 Li (1 at 2.71 and 2 at 2.79 Å) and 3 Ce (2 at 2.79 and 1 at 2.85 Å)", "S2": "3 Li (1 at 2.68 and 2 at 2.76 Å), 2 Ce at 2.71 Å and 1 Ag at 2.74 Å", "S3": "3 Li (1 at 2.51 and 2 at 2.72 Å), 1 Ce at 2.57 Å and 2 Ag at 2.80 Å"}, "shortest_distances_of_other_pairs_Å": {"Ag–Ce": 3.6, "Li–Ce": 3.71, "Li–Li": 3.73, "Li–Ag": 3.8, "Ag–Ag": 4.0, "Ce–Ce": 4.0}, "lowest_mixture_of_other_formulas": [{"formula": "Ce3S5", "space_group": "Pnma", "share_of_atoms": 0.333, "formation_energy_eV_per_atom": -2.314, "structure_is_by_analogy": true}, {"formula": "Li2S", "space_group": "Fm-3m", "share_of_atoms": 0.25, "formation_energy_eV_per_atom": -1.511, "structure_is_from": "the Materials Project"}, {"formula": "LiAgS", "space_group": "Fddd", "share_of_atoms": 0.25, "formation_energy_eV_per_atom": -0.824, "structure_is_by_analogy": true}, {"formula": "CeS3", "space_group": "P2_1/m", "share_of_atoms": 0.167, "formation_energy_eV_per_atom": -1.567, "structure_is_by_analogy": true}], "energy_above_that_mixture_meV_per_atom": 37}, "notes_on_the_results": {"notes": ["With a gap as narrow as this crystal's, r²SCAN can put the wrong valley lowest, as it does in Ge.", "Through its 6 S, Li1 shares edges with 6 Li, 2 Ag and 4 Ce, and corners with 4 Ag and 2 Ce. Through its 6 S, Li2 shares edges with 6 Li, 2 Ag and 4 Ce, and corners with 1 Ag and 5 Ce. Through its 6 S, Ag shares edges with 6 Li, 2 Ag and 4 Ce, and corners with 6 Li. Through its 6 S, Ce shares edges with 6 Li, 2 Ag and 4 Ce, and corners with 6 Li.", "No moments survive from a start with parallel spins.", "The band gap is direct, at the zone-boundary point k = (0.5, 0.5, 0). The conduction bands are as low at a point near k = (0, 0.43, 0), to within 0.01 eV. Here k is in the reciprocal axes of the conventional cell.", "Its Ce comes out tetravalent, with no moment, which is doubtful in a compound without N, O, F or Cl: in our tests Ce was trivalent in all 30 such compounds that had a gap and a measured structure, though most of their formulas ask for that. So the real crystal, if it exists, may have moments on Ce, and then a narrower gap or none, whatever the method's usual error."]}, "run_times": {"relaxation_and_ground_state": ["The learned potential PET-MAD, first guess at the structure, which DFT may not use (12 atoms): 10 s on 4 vCPUs (Intel Xeon).", "r²SCAN single point, 5 runs (12 atoms): from 5 s (60 k-points, light settings) to 21 s (160 k-points) on 4 vCPUs, summing to 60 s.", "r²SCAN relaxation (12 atoms, 80 k-points, 6 steps): 8 s on 16 vCPUs (AMD EPYC).", "r²SCAN single point with band energies (12 atoms, 96 k-points, bands at 178 k-points): 12 s on 16 vCPUs (Intel Xeon).", "r²SCAN single point with band energies, 2 runs (12 atoms, 96 k-points): 16 s (bands at 15 k-points) and 20 s (bands at 32 k-points) on 4 vCPUs.", "Together these used 12 vCPU-minutes."]}}